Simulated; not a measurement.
{"film": "amorphous Al₃O₃N", "gas": "N₂", "method": "Plane-wave PAW DFT in VASP 6.6.1, at Γ, in fixed periodic cells with one neutral molecule or atom of the gas. The learned potential PET-MAD-S 1.6, with D3, proposed the sites and paths, and chose the optimiser's steps. Any structure here was then relaxed on r²SCAN+rVV10's own forces, with a cutoff of 400 eV and VASP's standard PAW datasets for most non-metals. Those settings also gave the vibrations, and leave multiple bonds such as N₂'s about 1% too long. Energies are single points at those structures, with more accurate datasets and a cutoff of 600 eV, in r²SCAN+rVV10, rev-vdW-DF2, PBE0-D3(BJ) and r²SCAN. The last lacks long-range dispersion, and any of them may prefer another site or path than the first's. Spin is assumed to be absent. Energies have no zero-point or thermal term, unless they say so.", "cells": "The film is modelled by 6 periodic cells, with no surface, which were chosen from 12 for a low energy and a wide gap. First the learned potential PET-MAD-S 1.6 quenched them from the melt at a median of about 60 K/ps, with springs to keep hot anions from pairing. r²SCAN, in an earlier build of our DFT code, then aged each by keeping whichever of over 100 local disturbances lowered it, and r²SCAN+rVV10 relaxed it to zero stress. This case tried 5 of them, with their atoms relaxed again in VASP.", "check_against_measurements": "This case has no verdict of its own. r²SCAN+rVV10's medians, with zero-point energy, were compared with measurements by marks that were set beforehand. For He, Ne, H₂, O₂, Ar and N₂ in plain, melt-quenched amorphous SiO₂ they're 0.07 eV from silica glass's heats of solution on average, and five bind too strongly. That passes the mark of 0.1 eV, but is 64% of their mean size, so it shows little more than that they're small. SiO₂ of ordinary density that was built by bond switching does the same.", "known_errors": "These are in r²SCAN+rVV10, with percentages of the values' mean size. A case's cells scatter by 0.12 eV (33%) on average, as a standard deviation, so a median of five is itself rough. In cells of 22 films, nearly all of light elements, eight k-points, relaxing at the final settings, or single points in a second code (our DFT code) each moved the value by at most 0.006 eV (under 2%) on average, as did eight copies of the cell with one molecule, in the learned potential. A harder search from another seed found a site more than 0.05 eV lower in 1 of 30 cells, by 0.38 eV (57% of that one).", "film_alone": {"atoms_in_a_cell": {"Al": 48, "N": 16, "O": 48}, "density_g_per_cm3": 3.17, "median_gap_at_Γ_eV": {"r²SCAN+rVV10": 3.64, "rev-vdW-DF2": 3.13, "PBE0-D3(BJ)": 5.35, "r²SCAN": 3.71}}, "definitions": "A cell's energy of solution is that of moving one molecule or atom from the vacuum to the lowest site found in that cell, and is negative where it binds. The gas has to stay whole, with no new covalent bond, though it may bind to a metal's ion, and H₂O, NH₃, HF and H₂ to any cation. The potential relaxed it from dozens of starts in each cell, and r²SCAN+rVV10 from the lowest few of those. A real film also has rare sites that cells so small lack, which could hold the first of a gas more tightly. The gas's vibrations are harmonic, with the film held. One whose force constant is negative or under 0.05 eV/Å² is listed as soft, and is raised to that wherever it's used. The film's strain energy is that of its atoms as they stand, with the gas taken away, minus the relaxed film's. Two of the film's atoms count as bonded up to 0.33 Å beyond their covalent radii's sum, but not a metal to a metal, Si or Ge, nor two cations that only share an edge. A bond is listed as broken or made only if their distance also changes by more than 0.5 Å.", "cells_with_a_value": 5, "doubts": ["Some of these results are doubtful; see the notes after them."], "free_gas_in_r²SCAN+rVV10": {"bonds_Å": [1.111], "wavenumbers_per_cm": [2500]}, "median_energy_of_solution_eV": {"r²SCAN+rVV10": 1.76, "rev-vdW-DF2": 1.85, "PBE0-D3(BJ)": 1.8, "r²SCAN": 2.11}, "methods_with_dispersion_agree": {"on_the_sign": true, "spread_eV": 0.09, "as_a_percent_of_r²SCAN+rVV10's": 5}, "r²SCAN+rVV10's_median_with_the_gas's_zero-point_energy_eV": 1.82, "by_cell": {"cell 1": {"energy_above_the_free_gas_eV": {"r²SCAN+rVV10": 1.76, "rev-vdW-DF2": 1.85, "PBE0-D3(BJ)": 1.8, "r²SCAN": 2.11}, "r²SCAN+rVV10": {"zero-point_energy_above_the_free_gas's_eV": 0.07, "gas's_wavenumbers_per_cm": [130, 170, 200, 320, 370, 2400], "gas's_bonds_Å": [1.118], "nearest_contacts_Å": "N···O 2.34, N···Al 2.43, N···O 2.43, N···Al 2.60, N···O 2.63, N···O 2.66", "gas's_Bader_charge": -0.19, "from_its_centre_to_the_untouched_film's_nearest_atom_Å": 2.08, "film's_largest_move_Å": "O 0.51", "film's_strain_energy_eV": 0.54, "film's_bonds_changed": "none", "gas's_atoms_from_its_centre_Å": "N -0.51 0.20 -0.09; N 0.51 -0.20 0.09", "film's_atoms_within_4_Å_of_that_centre": "O -0.01 -1.37 2.05; O -0.13 1.15 -2.30; Al -0.31 2.42 -1.05; Al 1.62 0.84 -2.03; O 1.46 2.24 -0.77; O -1.44 -2.41 -0.31; O 1.42 -1.09 -2.21; Al -1.63 -1.89 1.39; O 0.45 1.29 2.54; O -2.31 -0.32 1.80; Al -1.54 0.20 -2.68; N -1.04 2.84 0.68; Al -0.92 0.07 2.97; Al 1.81 -1.75 1.83; O -2.89 0.61 -1.65; N 2.91 -0.17 1.74; Al 0.01 -3.42 -0.18; O 1.54 -3.05 0.65; Al 0.27 2.95 1.95; O 3.28 0.32 -1.38; Al 2.11 0.87 2.96; Al 0.42 -2.29 -3.05; N -1.36 -1.63 -3.25; Al 3.91 0.53 0.29"}}, "cell 2": {"energy_above_the_free_gas_eV": {"r²SCAN+rVV10": 1.62, "rev-vdW-DF2": 1.71, "PBE0-D3(BJ)": 1.62, "r²SCAN": 1.97}, "r²SCAN+rVV10": {"zero-point_energy_above_the_free_gas's_eV": 0.08, "gas's_wavenumbers_per_cm": [170, 230, 270, 310, 370, 2460], "gas's_bonds_Å": [1.112], "nearest_contacts_Å": "N···Al 2.13, N···O 2.42, N···O 2.51, N···O 2.52, N···O 2.58, N···N 2.61", "gas's_Bader_charge": -0.19, "from_its_centre_to_the_untouched_film's_nearest_atom_Å": 1.58, "film's_largest_move_Å": "O 1.42", "film's_strain_energy_eV": 0.86, "part_of_that_which_stays_once_the_film_is_relaxed_without_the_gas_eV": 0.47, "film's_bonds_changed": {"broken": {"Al–O": 2, "Al–N": 1}, "made": {"Al–O": 4, "Al–N": 1}}, "gas's_atoms_from_its_centre_Å": "N -0.03 0.53 -0.17; N 0.03 -0.53 0.17", "film's_atoms_within_4_Å_of_that_centre": "O -0.33 0.42 -2.57; O 2.60 -0.42 0.23; Al -0.15 -2.51 0.93; O -1.75 -1.57 1.61; Al -1.92 0.81 -1.99; O 1.01 -1.81 2.10; O 1.41 -1.67 -2.01; O -2.84 -0.33 -0.92; N 0.26 2.80 1.08; O -2.04 2.12 -0.78; Al 1.28 -0.12 -2.88; Al -0.12 1.84 2.58; N -1.16 -2.89 -0.64; O 1.26 0.70 2.85; Al 2.40 -0.46 2.09; Al -2.61 -1.92 0.02; Al -0.56 3.18 -0.64; O -1.78 1.24 2.56; Al 2.58 -2.13 -0.46; O 1.16 3.03 -1.34; Al -0.03 -2.82 -2.11; O 1.34 -3.27 0.03; Al 1.88 3.02 0.29; Al -2.36 -0.42 2.86; Al 3.62 0.70 -0.70; N 2.85 0.92 -2.48"}}, "cell 3": {"energy_above_the_free_gas_eV": {"r²SCAN+rVV10": 2.07, "rev-vdW-DF2": 2.08, "PBE0-D3(BJ)": 2.11, "r²SCAN": 2.44}, "r²SCAN+rVV10": {"zero-point_energy_above_the_free_gas's_eV": 0.08, "gas's_wavenumbers_per_cm": [170, 250, 280, 300, 370, 2420], "gas's_bonds_Å": [1.115], "nearest_contacts_Å": "N···Al 2.36, N···O 2.38, N···O 2.41, N···O 2.44, N···Al 2.52, N···O 2.65", "gas's_Bader_charge": -0.19, "from_its_centre_to_the_untouched_film's_nearest_atom_Å": 2.15, "film's_largest_move_Å": "O 0.31", "film's_strain_energy_eV": 0.46, "film's_bonds_changed": "none", "gas's_atoms_from_its_centre_Å": "N 0.04 0.55 -0.03; N -0.04 -0.56 0.03", "film's_atoms_within_4_Å_of_that_centre": "O 1.41 -0.65 -1.89; O -0.84 0.80 2.23; Al -0.33 -1.09 -2.25; O 1.23 -1.10 1.96; O -1.75 -0.03 -2.04; Al -2.40 0.10 1.57; Al 2.68 0.28 -1.00; N 2.59 1.07 0.73; Al -1.11 2.32 1.36; N -2.45 1.53 0.35; O -2.21 -1.63 1.10; Al -1.96 1.70 -1.63; Al 0.19 -0.29 3.13; O 0.43 3.07 0.88; N -0.93 -2.74 -1.54; O 1.92 -2.72 -0.05; O -0.59 2.87 -1.68; Al 2.97 -0.63 1.57; Al -2.56 -2.35 -0.50; O -0.14 -3.34 1.23; Al 0.41 -3.51 -0.48; Al 1.96 2.55 1.61; Al 1.56 -2.90 1.75; Al -1.41 -2.76 2.29; Al 1.71 0.03 -3.53; O 2.79 1.40 -2.38"}}, "cell 4": {"energy_above_the_free_gas_eV": {"r²SCAN+rVV10": 2.26, "rev-vdW-DF2": 2.37, "PBE0-D3(BJ)": 2.32, "r²SCAN": 2.61}, "r²SCAN+rVV10": {"zero-point_energy_above_the_free_gas's_eV": 0.08, "gas's_wavenumbers_per_cm": [130, 220, 300, 380, 400, 2380], "gas's_bonds_Å": [1.119], "nearest_contacts_Å": "N···Al 2.33, N···O 2.38, N···O 2.38, N···O 2.38, N···O 2.44, N···O 2.46", "gas's_Bader_charge": -0.24, "from_its_centre_to_the_untouched_film's_nearest_atom_Å": 2.11, "film's_largest_move_Å": "O 0.40", "film's_strain_energy_eV": 0.68, "film's_bonds_changed": "none", "gas's_atoms_from_its_centre_Å": "N -0.53 -0.02 0.16; N 0.53 0.02 -0.16", "film's_atoms_within_4_Å_of_that_centre": "Al -0.04 2.39 0.38; O -1.03 -1.90 -1.20; O 1.92 -0.57 1.68; O -0.74 -1.74 1.88; O -1.74 2.03 -0.01; O 1.92 1.98 0.36; Al 2.81 0.26 0.30; O 1.55 -0.42 -2.39; O 0.14 2.49 -1.46; Al 0.35 -1.76 -2.33; Al -0.95 -2.84 0.51; N 0.04 1.89 2.46; Al -2.99 0.90 0.52; Al -2.50 -0.93 -1.73; Al 1.38 0.71 2.78; Al 1.30 -2.29 1.91; O 0.76 -3.35 0.47; O -2.31 0.66 -2.56; N -3.52 -0.67 -0.23; Al -1.12 2.12 -2.69; O -2.86 0.69 2.21; N 3.49 -1.14 -0.72; Al 1.79 1.19 -3.08; Al -1.62 1.34 3.21; O 1.58 -2.96 -2.02"}}, "cell 5": {"energy_above_the_free_gas_eV": {"r²SCAN+rVV10": 1.05, "rev-vdW-DF2": 1.18, "PBE0-D3(BJ)": 1.06, "r²SCAN": 1.4}, "r²SCAN+rVV10": {"zero-point_energy_above_the_free_gas's_eV": 0.06, "gas's_wavenumbers_per_cm": [100, 180, 220, 260, 280, 2460], "gas's_bonds_Å": [1.114], "nearest_contacts_Å": "N···O 2.59, N···O 2.60, N···O 2.63, N···O 2.64, N···Al 2.70, N···O 2.74", "gas's_Bader_charge": -0.1, "from_its_centre_to_the_untouched_film's_nearest_atom_Å": 2.53, "film's_largest_move_Å": "Al 0.78", "film's_strain_energy_eV": 0.46, "part_of_that_which_stays_once_the_film_is_relaxed_without_the_gas_eV": 0.23, "film's_bonds_changed": {"broken": {"Al–O": 1}, "made": {"Al–O": 1}}, "gas's_atoms_from_its_centre_Å": "N -0.36 -0.24 -0.35; N 0.36 0.24 0.35", "film's_atoms_within_4_Å_of_that_centre": "O 2.32 0.01 -1.35; O 1.00 -2.48 -0.34; O -2.35 1.28 0.33; Al -1.30 2.26 -0.74; O -0.50 1.60 -2.23; O -0.42 -1.78 2.21; O -0.17 2.92 0.39; Al 2.52 -1.51 -0.46; Al 0.96 -2.48 1.46; O -2.73 -1.50 0.38; Al -3.12 -0.02 -0.61; Al -2.13 -1.36 1.99; N 2.50 -1.44 1.46; O 1.36 1.64 2.66; Al 2.35 0.08 2.61; N -1.92 0.22 3.01; Al 1.02 3.02 1.64; Al 3.17 1.56 -1.14; Al -0.46 -0.73 3.70; O 2.00 2.81 -1.59; Al 0.97 2.19 -3.01; Al -2.83 1.63 2.04; N -3.02 0.94 -2.25; N -2.04 -1.80 -2.86"}}}, "notes_on_the_results": {"doubts": ["The gas broke up or bonded to the film in 67 of the learned potential's 1134 relaxations to a site. Those runs are left out. Many starts force it into tight places, so that share isn't a likelihood. Such a reaction could hold it more tightly, or carry it through in another form."]}, "run_times": ["r²SCAN+rVV10 relaxation and vibrations of the free gas, in VASP (2 atoms): 443 s on 16 vCPUs (Intel Xeon).", "single points in r²SCAN+rVV10, then rev-vdW-DF2, then r²SCAN, then PBE0-D3(BJ), in VASP, 16 runs (2 to 114 atoms): 156 to 1,682 s each on 16 vCPUs (AMD EPYC, Intel Xeon).", "r²SCAN+rVV10 relaxation of the film alone, in VASP, 14 runs (112 atoms): 139 to 635 s each on 16 vCPUs (AMD EPYC, Intel Xeon).", "the search for sites and paths with the learned potential PET-MAD-S 1.6, 5 runs (114 atoms): 6,932 to 11,645 s each on 16 vCPUs (AMD EPYC, Intel Xeon).", "r²SCAN+rVV10 relaxation of the gas at a site, in VASP, 11 runs (114 atoms): 127 to 365 s each on 16 vCPUs (AMD EPYC, Intel Xeon).", "r²SCAN+rVV10 search for the saddle at a top, in VASP, 59 runs (114 atoms): 238 to 2,429 s each on 16 vCPUs (AMD EPYC, Intel Xeon).", "r²SCAN+rVV10 relaxations from both sides of the highest top, in VASP, 5 runs (114 atoms): 825 to 2,424 s each on 16 vCPUs (AMD EPYC, Intel Xeon).", "single points in r²SCAN+rVV10, in VASP, 10 runs (112 atoms): 164 to 363 s each on 16 vCPUs (AMD EPYC, Intel Xeon).", "r²SCAN+rVV10 vibrations of the gas in the held film, in VASP, 10 runs (114 atoms): 517 to 933 s each on 16 vCPUs (AMD EPYC, Intel Xeon)."]}